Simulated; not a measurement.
{"series": "A free film of β (C2/m) Ga2O3 with (001) faces, 6 layers of cations thick, in a 2×1 cell, at its crystal's own lattice, with both faces ended alike", "what_changes": "the ending", "about": "These values are gathered from the members' own records, and the series may have further members that aren't given here. A pair of members is compared in the methods that have both. The methods disagree on it if two put it in opposite orders, each by more than any stated margin, and it's otherwise too close to tell if one is within that margin. Signs are counted likewise. A percentage is null where the mean size is within the margin. Agreement between methods doesn't show that they're right.", "quantities": [{"quantity": "the mean surface energy of its two faces, against free H2O at 0 K, in J/m²", "methods_and_checks": ["Single points, in VASP unless another code is named, on r²SCAN+rVV10 structures that the learned potential PET-MAD searched, at 0 K with static nuclei. One-shot HSE06 is HSE06's energy and levels on r²SCAN+rVV10's orbitals, without self-consistency. r²SCAN+rVV10's adsorption energies of water, with no vibrations, against 10 heats measured on oxides' powders: 39% off on average (our mark is 25%), and 10 are too large in size; the changes between them are 59% off (mark 50%), and 26 of 33 go the right way. This missed our marks. r²SCAN+rVV10's adsorption energies of water and ammonia, with no vibrations, against 6 from thermal desorption off single faces of TiO2 and MgO: 24% off on average (our mark is 25%), and 5 are too large in size; the changes between them are 40% off (mark 50%), and 6 of 6 go the right way. This met our marks. r²SCAN+rVV10's surface energies with water, against 7 measured on powders: 62% off on average (our mark is 25%), and 0 are too large in size; the changes between them are 92% off (mark 50%), and 13 of 17 go the right way. This missed our marks. A search with twice the effort, from another seed, found a lower form, by over 0.02 J/m², in 3 of 34 films with an ending or moved ions that keep their phase. The largest gain was 0.09 J/m², or 8% of their mean surface energy. The records give the forms so found, but a film with no such start may have missed as much."], "members": [{"member": "1 × (H2O taken up) on each face", "note": "It lies on another cut of the crystal than the one that breaks the fewest bonds, on which it ended higher or left its phase. Like films may lie on either cut, and a difference between them can be mainly due to that.", "r²SCAN+rVV10": 0.628, "r²SCAN": 0.464, "PBEsol": 0.348, "LDA": 0.34, "one-shot HSE06": 0.376}, {"member": "2 × (H2O taken up) on each face", "note": "The bare film that its change counts from lies on another cut of the crystal, so that change includes rearranging the film from one cut to the other.", "r²SCAN+rVV10": -0.112, "r²SCAN": -0.198, "PBEsol": -0.233, "LDA": -0.393, "one-shot HSE06": -0.18}, {"member": "4 × (H2O taken up) on each face", "note": "The bare film that its change counts from lies on another cut of the crystal, so that change includes rearranging the film from one cut to the other. Some of its molecules are on no cation, and its levels depend on how those are turned, so they aren't compared.", "r²SCAN+rVV10": -0.837, "r²SCAN": -0.826, "PBEsol": -0.919, "LDA": -1.319, "one-shot HSE06": -0.694}, {"member": "5 × (H2O taken up) on each face", "note": "The bare film that its change counts from lies on another cut of the crystal, so that change includes rearranging the film from one cut to the other. Some of its molecules are on no cation, and its levels depend on how those are turned, so they aren't compared.", "r²SCAN+rVV10": -1.11, "r²SCAN": -1.053, "PBEsol": -1.221, "LDA": -1.785, "one-shot HSE06": -0.875}], "agreement": {"margin": 0.02, "all methods": {"on_each_member's_sign": {"agree": 4, "disagree": 0}, "on_each_pair's_order": {"agree": 6, "disagree": 0}}, "r²SCAN against r²SCAN+rVV10": {"on_each_member's_sign": {"agree": 4, "disagree": 0}, "on_each_pair's_order": {"agree": 6, "disagree": 0}, "mean_difference": -0.0455, "mean_absolute_difference_as_percent_of_the_mean_size": 11.8, "mean_absolute_difference_in_changes_between_members_as_percent_of_their_mean_size": 12.8}, "PBEsol against r²SCAN+rVV10": {"on_each_member's_sign": {"agree": 4, "disagree": 0}, "on_each_pair's_order": {"agree": 6, "disagree": 0}, "mean_difference": -0.149, "mean_absolute_difference_as_percent_of_the_mean_size": 22.1, "mean_absolute_difference_in_changes_between_members_as_percent_of_their_mean_size": 10.2}, "LDA against r²SCAN+rVV10": {"on_each_member's_sign": {"agree": 4, "disagree": 0}, "on_each_pair's_order": {"agree": 6, "disagree": 0}, "mean_difference": -0.431, "mean_absolute_difference_as_percent_of_the_mean_size": 64.2, "mean_absolute_difference_in_changes_between_members_as_percent_of_their_mean_size": 23.2}, "one-shot HSE06 against r²SCAN+rVV10": {"on_each_member's_sign": {"agree": 4, "disagree": 0}, "on_each_pair's_order": {"agree": 6, "disagree": 0}, "mean_difference": 0.0145, "mean_absolute_difference_as_percent_of_the_mean_size": 26.0, "mean_absolute_difference_in_changes_between_members_as_percent_of_their_mean_size": 28.2}}}, {"quantity": "the film's energy over the compound's usual crystal, against free H2O at 0 K, in meV per cation", "methods_and_checks": ["Single points, in VASP unless another code is named, on r²SCAN+rVV10 structures that the learned potential PET-MAD searched, at 0 K with static nuclei. One-shot HSE06 is HSE06's energy and levels on r²SCAN+rVV10's orbitals, without self-consistency. r²SCAN+rVV10's adsorption energies of water, with no vibrations, against 10 heats measured on oxides' powders: 39% off on average (our mark is 25%), and 10 are too large in size; the changes between them are 59% off (mark 50%), and 26 of 33 go the right way. This missed our marks. r²SCAN+rVV10's adsorption energies of water and ammonia, with no vibrations, against 6 from thermal desorption off single faces of TiO2 and MgO: 24% off on average (our mark is 25%), and 5 are too large in size; the changes between them are 40% off (mark 50%), and 6 of 6 go the right way. This met our marks. r²SCAN+rVV10's surface energies with water, against 7 measured on powders: 62% off on average (our mark is 25%), and 0 are too large in size; the changes between them are 92% off (mark 50%), and 13 of 17 go the right way. This missed our marks. A search with twice the effort, from another seed, found a lower form, by over 0.02 J/m², in 3 of 34 films with an ending or moved ions that keep their phase. The largest gain was 0.09 J/m², or 8% of their mean surface energy. The records give the forms so found, but a film with no such start may have missed as much."], "members": [{"member": "1 × (H2O taken up) on each face", "note": "It lies on another cut of the crystal than the one that breaks the fewest bonds, on which it ended higher or left its phase. Like films may lie on either cut, and a difference between them can be mainly due to that.", "r²SCAN+rVV10": 121.6, "r²SCAN": 89.8, "PBEsol": 67.4, "LDA": 65.8, "one-shot HSE06": 72.9}, {"member": "2 × (H2O taken up) on each face", "note": "The bare film that its change counts from lies on another cut of the crystal, so that change includes rearranging the film from one cut to the other.", "r²SCAN+rVV10": -21.7, "r²SCAN": -38.4, "PBEsol": -45.1, "LDA": -76.2, "one-shot HSE06": -34.8}, {"member": "4 × (H2O taken up) on each face", "note": "The bare film that its change counts from lies on another cut of the crystal, so that change includes rearranging the film from one cut to the other. Some of its molecules are on no cation, and its levels depend on how those are turned, so they aren't compared.", "r²SCAN+rVV10": -162.3, "r²SCAN": -160.0, "PBEsol": -178.1, "LDA": -255.6, "one-shot HSE06": -134.5}, {"member": "5 × (H2O taken up) on each face", "note": "The bare film that its change counts from lies on another cut of the crystal, so that change includes rearranging the film from one cut to the other. Some of its molecules are on no cation, and its levels depend on how those are turned, so they aren't compared.", "r²SCAN+rVV10": -215.0, "r²SCAN": -204.1, "PBEsol": -236.5, "LDA": -345.8, "one-shot HSE06": -169.6}], "agreement": {"margin": 3.0, "all methods": {"on_each_member's_sign": {"agree": 4, "disagree": 0}, "on_each_pair's_order": {"agree": 6, "disagree": 0}}, "r²SCAN against r²SCAN+rVV10": {"on_each_member's_sign": {"agree": 4, "disagree": 0}, "on_each_pair's_order": {"agree": 6, "disagree": 0}, "mean_difference": -8.82, "mean_absolute_difference_as_percent_of_the_mean_size": 11.9, "mean_absolute_difference_in_changes_between_members_as_percent_of_their_mean_size": 12.8}, "PBEsol against r²SCAN+rVV10": {"on_each_member's_sign": {"agree": 4, "disagree": 0}, "on_each_pair's_order": {"agree": 6, "disagree": 0}, "mean_difference": -28.7, "mean_absolute_difference_as_percent_of_the_mean_size": 22.1, "mean_absolute_difference_in_changes_between_members_as_percent_of_their_mean_size": 10.2}, "LDA against r²SCAN+rVV10": {"on_each_member's_sign": {"agree": 4, "disagree": 0}, "on_each_pair's_order": {"agree": 6, "disagree": 0}, "mean_difference": -83.6, "mean_absolute_difference_as_percent_of_the_mean_size": 64.2, "mean_absolute_difference_in_changes_between_members_as_percent_of_their_mean_size": 23.2}, "one-shot HSE06 against r²SCAN+rVV10": {"on_each_member's_sign": {"agree": 4, "disagree": 0}, "on_each_pair's_order": {"agree": 6, "disagree": 0}, "mean_difference": 2.85, "mean_absolute_difference_as_percent_of_the_mean_size": 25.9, "mean_absolute_difference_in_changes_between_members_as_percent_of_their_mean_size": 28.1}}}, {"quantity": "the film's gap, in eV", "methods_and_checks": [{"for": ["1 × (H2O taken up) on each face", "2 × (H2O taken up) on each face", "4 × (H2O taken up) on each face", "5 × (H2O taken up) on each face", "2 × (HF taken up) on each face", "4 × (HF taken up) on each face", "2 × (HCl taken up) on each face", "1 × (NH3 taken up) on each face", "2 × (NH3 taken up) on each face", "2 × (O replaced by NH) on each face"], "about": "Single points, in VASP unless another code is named, on r²SCAN+rVV10 structures that the learned potential PET-MAD searched, at 0 K with static nuclei. One-shot HSE06 is HSE06's energy and levels on r²SCAN+rVV10's orbitals, without self-consistency. The crystals' ionisation energies in HSE06, one-shot or self-consistent, against 9 from photoemission on oxides and GaN: 7% off on average (our mark is 10%), and 3 are too large in size; the changes between them are 71% off (mark 50%), and 24 of 27 go the right way. This missed our marks. A search with twice the effort, from another seed, found a lower form, by over 0.02 J/m², in 3 of 34 films with an ending or moved ions that keep their phase. The largest gain was 0.09 J/m², or 8% of their mean surface energy. The records give the forms so found, but a film with no such start may have missed as much. With hydrogen on the faces, the levels depend on which of several nearly tied arrangements is lowest. In 33 of our first 94 watered films with several forms, those within 0.1 eV of each other differed by over 0.5 eV in the vacuum's step, and by up to 1.9 eV, or 30% of an ionisation energy. One-shot gaps are wider than self-consistent ones by 10% in TiO2, 32% in CeO2, and within 5% of them in our other compounds that had both."}, {"for": ["1 × (O replaced by 2 F) on each face", "2 × (O replaced by 2 F) on each face", "1 × (O replaced by 2 Cl) on each face", "1 × (3 O replaced by 2 N) on each face", "1 × (O added as a peroxide) on each face"], "about": "Single points, in VASP unless another code is named, on r²SCAN+rVV10 structures that the learned potential PET-MAD searched, at 0 K with static nuclei. One-shot HSE06 is HSE06's energy and levels on r²SCAN+rVV10's orbitals, without self-consistency. The crystals' ionisation energies in HSE06, one-shot or self-consistent, against 9 from photoemission on oxides and GaN: 7% off on average (our mark is 10%), and 3 are too large in size; the changes between them are 71% off (mark 50%), and 24 of 27 go the right way. This missed our marks. A search with twice the effort, from another seed, found a lower form, by over 0.02 J/m², in 3 of 34 films with an ending or moved ions that keep their phase. The largest gain was 0.09 J/m², or 8% of their mean surface energy. The records give the forms so found, but a film with no such start may have missed as much. One-shot gaps are wider than self-consistent ones by 10% in TiO2, 32% in CeO2, and within 5% of them in our other compounds that had both."}], "members": [{"member": "1 × (H2O taken up) on each face", "note": "It lies on another cut of the crystal than the one that breaks the fewest bonds, on which it ended higher or left its phase. Like films may lie on either cut, and a difference between them can be mainly due to that.", "r²SCAN+rVV10": 2.83, "one-shot HSE06": 4.02}, {"member": "2 × (H2O taken up) on each face", "note": "The bare film that its change counts from lies on another cut of the crystal, so that change includes rearranging the film from one cut to the other.", "r²SCAN+rVV10": 3.27, "one-shot HSE06": 4.44}, {"member": "4 × (H2O taken up) on each face", "note": "The bare film that its change counts from lies on another cut of the crystal, so that change includes rearranging the film from one cut to the other. Some of its molecules are on no cation, and its levels depend on how those are turned, so they aren't compared."}, {"member": "5 × (H2O taken up) on each face", "note": "The bare film that its change counts from lies on another cut of the crystal, so that change includes rearranging the film from one cut to the other. Some of its molecules are on no cation, and its levels depend on how those are turned, so they aren't compared."}, {"member": "2 × (HF taken up) on each face", "note": "It lies on another cut of the crystal than the one that breaks the fewest bonds, on which it ended higher or left its phase. Like films may lie on either cut, and a difference between them can be mainly due to that.", "r²SCAN+rVV10": 3.24, "one-shot HSE06": 4.41}, {"member": "4 × (HF taken up) on each face", "note": "It lies on another cut of the crystal than the one that breaks the fewest bonds, on which it ended higher or left its phase. Like films may lie on either cut, and a difference between them can be mainly due to that. Some of its molecules are on no cation, and its levels depend on how those are turned, so they aren't compared."}, {"member": "2 × (HCl taken up) on each face", "note": "The bare film that its change counts from lies on another cut of the crystal, so that change includes rearranging the film from one cut to the other.", "r²SCAN+rVV10": 1.87, "one-shot HSE06": 2.85}, {"member": "1 × (NH3 taken up) on each face", "note": "It lies on another cut of the crystal than the one that breaks the fewest bonds, on which it ended higher or left its phase. Like films may lie on either cut, and a difference between them can be mainly due to that.", "r²SCAN+rVV10": 2.71, "one-shot HSE06": 3.84}, {"member": "2 × (NH3 taken up) on each face", "note": "The bare film that its change counts from lies on another cut of the crystal, so that change includes rearranging the film from one cut to the other.", "r²SCAN+rVV10": 3.14, "one-shot HSE06": 4.23}, {"member": "1 × (O replaced by 2 F) on each face", "note": "It lies on another cut of the crystal than the one that breaks the fewest bonds, on which it ended higher or left its phase. Like films may lie on either cut, and a difference between them can be mainly due to that.", "r²SCAN+rVV10": 2.19, "one-shot HSE06": 3.42}, {"member": "2 × (O replaced by 2 F) on each face", "note": "It lies on another cut of the crystal than the one that breaks the fewest bonds, on which it ended higher or left its phase. Like films may lie on either cut, and a difference between them can be mainly due to that.", "r²SCAN+rVV10": 3.22, "one-shot HSE06": 4.4}, {"member": "1 × (O replaced by 2 Cl) on each face", "note": "The bare film that its change counts from lies on another cut of the crystal, so that change includes rearranging the film from one cut to the other.", "r²SCAN+rVV10": 2.99, "one-shot HSE06": 4.07}, {"member": "2 × (O replaced by NH) on each face", "note": "It lies on another cut of the crystal than the one that breaks the fewest bonds, on which it ended higher or left its phase. Like films may lie on either cut, and a difference between them can be mainly due to that.", "r²SCAN+rVV10": 1.94, "one-shot HSE06": 2.93}, {"member": "1 × (3 O replaced by 2 N) on each face", "note": "It lies on another cut of the crystal than the one that breaks the fewest bonds, on which it ended higher or left its phase. Like films may lie on either cut, and a difference between them can be mainly due to that.", "r²SCAN+rVV10": 2.45, "one-shot HSE06": 3.48}, {"member": "1 × (O added as a peroxide) on each face", "note": "The bare film that its change counts from lies on another cut of the crystal, so that change includes rearranging the film from one cut to the other.", "r²SCAN+rVV10": 2.23, "one-shot HSE06": 3.41}], "agreement": {"margin": 0.05, "one-shot HSE06 against r²SCAN+rVV10": {"on_each_member's_sign": {"agree": 12, "disagree": 0}, "on_each_pair's_order": {"agree": 61, "disagree": 0, "too_close_to_tell": 5}, "mean_difference": 1.12, "mean_absolute_difference_as_percent_of_the_mean_size": 41.8, "mean_absolute_difference_in_changes_between_members_as_percent_of_their_mean_size": 15.7}}}, {"quantity": "the crystal's ionisation energy through the film's faces, as their mean, in eV", "methods_and_checks": [{"for": ["1 × (H2O taken up) on each face", "2 × (H2O taken up) on each face", "4 × (H2O taken up) on each face", "5 × (H2O taken up) on each face", "2 × (HF taken up) on each face", "4 × (HF taken up) on each face", "2 × (HCl taken up) on each face", "1 × (NH3 taken up) on each face", "2 × (NH3 taken up) on each face", "2 × (O replaced by NH) on each face"], "about": "Single points, in VASP unless another code is named, on r²SCAN+rVV10 structures that the learned potential PET-MAD searched, at 0 K with static nuclei. One-shot HSE06 is HSE06's energy and levels on r²SCAN+rVV10's orbitals, without self-consistency. The crystals' ionisation energies in HSE06, one-shot or self-consistent, against 9 from photoemission on oxides and GaN: 7% off on average (our mark is 10%), and 3 are too large in size; the changes between them are 71% off (mark 50%), and 24 of 27 go the right way. This missed our marks. A search with twice the effort, from another seed, found a lower form, by over 0.02 J/m², in 3 of 34 films with an ending or moved ions that keep their phase. The largest gain was 0.09 J/m², or 8% of their mean surface energy. The records give the forms so found, but a film with no such start may have missed as much. With hydrogen on the faces, the levels depend on which of several nearly tied arrangements is lowest. In 33 of our first 94 watered films with several forms, those within 0.1 eV of each other differed by over 0.5 eV in the vacuum's step, and by up to 1.9 eV, or 30% of an ionisation energy. One-shot gaps are wider than self-consistent ones by 10% in TiO2, 32% in CeO2, and within 5% of them in our other compounds that had both."}, {"for": ["1 × (O replaced by 2 F) on each face", "2 × (O replaced by 2 F) on each face", "1 × (O replaced by 2 Cl) on each face", "1 × (3 O replaced by 2 N) on each face", "1 × (O added as a peroxide) on each face"], "about": "Single points, in VASP unless another code is named, on r²SCAN+rVV10 structures that the learned potential PET-MAD searched, at 0 K with static nuclei. One-shot HSE06 is HSE06's energy and levels on r²SCAN+rVV10's orbitals, without self-consistency. The crystals' ionisation energies in HSE06, one-shot or self-consistent, against 9 from photoemission on oxides and GaN: 7% off on average (our mark is 10%), and 3 are too large in size; the changes between them are 71% off (mark 50%), and 24 of 27 go the right way. This missed our marks. A search with twice the effort, from another seed, found a lower form, by over 0.02 J/m², in 3 of 34 films with an ending or moved ions that keep their phase. The largest gain was 0.09 J/m², or 8% of their mean surface energy. The records give the forms so found, but a film with no such start may have missed as much. One-shot gaps are wider than self-consistent ones by 10% in TiO2, 32% in CeO2, and within 5% of them in our other compounds that had both."}], "members": [{"member": "1 × (H2O taken up) on each face", "note": "It lies on another cut of the crystal than the one that breaks the fewest bonds, on which it ended higher or left its phase. Like films may lie on either cut, and a difference between them can be mainly due to that.", "r²SCAN+rVV10": 7.59, "one-shot HSE06": 8.43}, {"member": "2 × (H2O taken up) on each face", "note": "The bare film that its change counts from lies on another cut of the crystal, so that change includes rearranging the film from one cut to the other.", "r²SCAN+rVV10": 7.02, "one-shot HSE06": 7.87}, {"member": "4 × (H2O taken up) on each face", "note": "The bare film that its change counts from lies on another cut of the crystal, so that change includes rearranging the film from one cut to the other. Some of its molecules are on no cation, and its levels depend on how those are turned, so they aren't compared."}, {"member": "5 × (H2O taken up) on each face", "note": "The bare film that its change counts from lies on another cut of the crystal, so that change includes rearranging the film from one cut to the other. Some of its molecules are on no cation, and its levels depend on how those are turned, so they aren't compared."}, {"member": "2 × (HF taken up) on each face", "note": "It lies on another cut of the crystal than the one that breaks the fewest bonds, on which it ended higher or left its phase. Like films may lie on either cut, and a difference between them can be mainly due to that.", "r²SCAN+rVV10": 7.76, "one-shot HSE06": 8.6}, {"member": "4 × (HF taken up) on each face", "note": "It lies on another cut of the crystal than the one that breaks the fewest bonds, on which it ended higher or left its phase. Like films may lie on either cut, and a difference between them can be mainly due to that. Some of its molecules are on no cation, and its levels depend on how those are turned, so they aren't compared."}, {"member": "2 × (HCl taken up) on each face", "note": "The bare film that its change counts from lies on another cut of the crystal, so that change includes rearranging the film from one cut to the other.", "r²SCAN+rVV10": 8.11, "one-shot HSE06": 8.96}, {"member": "1 × (NH3 taken up) on each face", "note": "It lies on another cut of the crystal than the one that breaks the fewest bonds, on which it ended higher or left its phase. Like films may lie on either cut, and a difference between them can be mainly due to that.", "r²SCAN+rVV10": 6.7, "one-shot HSE06": 7.55}, {"member": "2 × (NH3 taken up) on each face", "note": "The bare film that its change counts from lies on another cut of the crystal, so that change includes rearranging the film from one cut to the other.", "r²SCAN+rVV10": 6.53, "one-shot HSE06": 7.37}, {"member": "1 × (O replaced by 2 F) on each face", "note": "It lies on another cut of the crystal than the one that breaks the fewest bonds, on which it ended higher or left its phase. Like films may lie on either cut, and a difference between them can be mainly due to that.", "r²SCAN+rVV10": 8.75, "one-shot HSE06": 9.59}, {"member": "2 × (O replaced by 2 F) on each face", "note": "It lies on another cut of the crystal than the one that breaks the fewest bonds, on which it ended higher or left its phase. Like films may lie on either cut, and a difference between them can be mainly due to that.", "r²SCAN+rVV10": 8.98, "one-shot HSE06": 9.83}, {"member": "1 × (O replaced by 2 Cl) on each face", "note": "The bare film that its change counts from lies on another cut of the crystal, so that change includes rearranging the film from one cut to the other.", "r²SCAN+rVV10": 8.46, "one-shot HSE06": 9.3}, {"member": "2 × (O replaced by NH) on each face", "note": "It lies on another cut of the crystal than the one that breaks the fewest bonds, on which it ended higher or left its phase. Like films may lie on either cut, and a difference between them can be mainly due to that.", "r²SCAN+rVV10": 7.11, "one-shot HSE06": 7.96}, {"member": "1 × (3 O replaced by 2 N) on each face", "note": "It lies on another cut of the crystal than the one that breaks the fewest bonds, on which it ended higher or left its phase. Like films may lie on either cut, and a difference between them can be mainly due to that.", "r²SCAN+rVV10": 7.69, "one-shot HSE06": 8.54}, {"member": "1 × (O added as a peroxide) on each face", "note": "The bare film that its change counts from lies on another cut of the crystal, so that change includes rearranging the film from one cut to the other.", "r²SCAN+rVV10": 7.91, "one-shot HSE06": 8.75}], "agreement": {"margin": 0.05, "one-shot HSE06 against r²SCAN+rVV10": {"on_each_member's_sign": {"agree": 12, "disagree": 0}, "on_each_pair's_order": {"agree": 66, "disagree": 0}, "mean_difference": 0.845, "mean_absolute_difference_as_percent_of_the_mean_size": 10.9, "mean_absolute_difference_in_changes_between_members_as_percent_of_their_mean_size": 0.6}}}, {"quantity": "the energy of the change from the bare film, against free H2O at 0 K, in eV for each (H2O taken up)", "methods_and_checks": ["Single points, in VASP unless another code is named, on r²SCAN+rVV10 structures that the learned potential PET-MAD searched, at 0 K with static nuclei. One-shot HSE06 is HSE06's energy and levels on r²SCAN+rVV10's orbitals, without self-consistency. r²SCAN+rVV10's adsorption energies of water, with no vibrations, against 10 heats measured on oxides' powders: 39% off on average (our mark is 25%), and 10 are too large in size; the changes between them are 59% off (mark 50%), and 26 of 33 go the right way. This missed our marks. r²SCAN+rVV10's adsorption energies of water and ammonia, with no vibrations, against 6 from thermal desorption off single faces of TiO2 and MgO: 24% off on average (our mark is 25%), and 5 are too large in size; the changes between them are 40% off (mark 50%), and 6 of 6 go the right way. This met our marks. r²SCAN+rVV10's surface energies with water, against 7 measured on powders: 62% off on average (our mark is 25%), and 0 are too large in size; the changes between them are 92% off (mark 50%), and 13 of 17 go the right way. This missed our marks. A search with twice the effort, from another seed, found a lower form, by over 0.02 J/m², in 3 of 34 films with an ending or moved ions that keep their phase. The largest gain was 0.09 J/m², or 8% of their mean surface energy. The records give the forms so found, but a film with no such start may have missed as much."], "members": [{"member": "1 × (H2O taken up) on each face", "note": "It lies on another cut of the crystal than the one that breaks the fewest bonds, on which it ended higher or left its phase. Like films may lie on either cut, and a difference between them can be mainly due to that.", "r²SCAN+rVV10": -2.245, "r²SCAN": -2.083, "PBEsol": -2.054, "LDA": -2.576, "one-shot HSE06": -1.841}, {"member": "2 × (H2O taken up) on each face", "note": "The bare film that its change counts from lies on another cut of the crystal, so that change includes rearranging the film from one cut to the other.", "r²SCAN+rVV10": -1.983, "r²SCAN": -1.811, "PBEsol": -1.702, "LDA": -2.14, "one-shot HSE06": -1.567}, {"member": "4 × (H2O taken up) on each face", "note": "The bare film that its change counts from lies on another cut of the crystal, so that change includes rearranging the film from one cut to the other. Some of its molecules are on no cation, and its levels depend on how those are turned, so they aren't compared.", "r²SCAN+rVV10": -1.413, "r²SCAN": -1.27, "PBEsol": -1.25, "LDA": -1.608, "one-shot HSE06": -1.082}, {"member": "5 × (H2O taken up) on each face", "note": "The bare film that its change counts from lies on another cut of the crystal, so that change includes rearranging the film from one cut to the other. Some of its molecules are on no cation, and its levels depend on how those are turned, so they aren't compared.", "r²SCAN+rVV10": -1.257, "r²SCAN": -1.122, "PBEsol": -1.14, "LDA": -1.503, "one-shot HSE06": -0.95}], "agreement": {"margin": 0.03, "all methods": {"on_each_member's_sign": {"agree": 4, "disagree": 0}, "on_each_pair's_order": {"agree": 6, "disagree": 0}}, "r²SCAN against r²SCAN+rVV10": {"on_each_member's_sign": {"agree": 4, "disagree": 0}, "on_each_pair's_order": {"agree": 6, "disagree": 0}, "mean_difference": 0.153, "mean_absolute_difference_as_percent_of_the_mean_size": 8.9, "mean_absolute_difference_in_changes_between_members_as_percent_of_their_mean_size": 3.7}, "PBEsol against r²SCAN+rVV10": {"on_each_member's_sign": {"agree": 4, "disagree": 0}, "on_each_pair's_order": {"agree": 6, "disagree": 0}, "mean_difference": 0.188, "mean_absolute_difference_as_percent_of_the_mean_size": 10.9, "mean_absolute_difference_in_changes_between_members_as_percent_of_their_mean_size": 14.7}, "LDA against r²SCAN+rVV10": {"on_each_member's_sign": {"agree": 4, "disagree": 0}, "on_each_pair's_order": {"agree": 6, "disagree": 0}, "mean_difference": -0.232, "mean_absolute_difference_as_percent_of_the_mean_size": 13.5, "mean_absolute_difference_in_changes_between_members_as_percent_of_their_mean_size": 16.2}, "one-shot HSE06 against r²SCAN+rVV10": {"on_each_member's_sign": {"agree": 4, "disagree": 0}, "on_each_pair's_order": {"agree": 6, "disagree": 0}, "mean_difference": 0.365, "mean_absolute_difference_as_percent_of_the_mean_size": 21.1, "mean_absolute_difference_in_changes_between_members_as_percent_of_their_mean_size": 11.3}}}, {"quantity": "the mean surface stress, in N/m", "methods_and_checks": ["Single points, in VASP unless another code is named, on r²SCAN+rVV10 structures that the learned potential PET-MAD searched, at 0 K with static nuclei. One-shot HSE06 is HSE06's energy and levels on r²SCAN+rVV10's orbitals, without self-consistency. It hasn't been checked against measurements. A search with twice the effort, from another seed, found a lower form, by over 0.02 J/m², in 3 of 34 films with an ending or moved ions that keep their phase. The largest gain was 0.09 J/m², or 8% of their mean surface energy. The records give the forms so found, but a film with no such start may have missed as much."], "members": [{"member": "1 × (H2O taken up) on each face", "note": "It lies on another cut of the crystal than the one that breaks the fewest bonds, on which it ended higher or left its phase. Like films may lie on either cut, and a difference between them can be mainly due to that.", "r²SCAN+rVV10": -1.32}, {"member": "2 × (H2O taken up) on each face", "note": "The bare film that its change counts from lies on another cut of the crystal, so that change includes rearranging the film from one cut to the other.", "r²SCAN+rVV10": -0.55}, {"member": "4 × (H2O taken up) on each face", "note": "The bare film that its change counts from lies on another cut of the crystal, so that change includes rearranging the film from one cut to the other. Some of its molecules are on no cation, and its levels depend on how those are turned, so they aren't compared.", "r²SCAN+rVV10": 0.29}, {"member": "5 × (H2O taken up) on each face", "note": "The bare film that its change counts from lies on another cut of the crystal, so that change includes rearranging the film from one cut to the other. Some of its molecules are on no cation, and its levels depend on how those are turned, so they aren't compared.", "r²SCAN+rVV10": -0.34}, {"member": "2 × (HF taken up) on each face", "note": "It lies on another cut of the crystal than the one that breaks the fewest bonds, on which it ended higher or left its phase. Like films may lie on either cut, and a difference between them can be mainly due to that.", "r²SCAN+rVV10": -0.46}, {"member": "4 × (HF taken up) on each face", "note": "It lies on another cut of the crystal than the one that breaks the fewest bonds, on which it ended higher or left its phase. Like films may lie on either cut, and a difference between them can be mainly due to that. Some of its molecules are on no cation, and its levels depend on how those are turned, so they aren't compared.", "r²SCAN+rVV10": -0.79}, {"member": "2 × (HCl taken up) on each face", "note": "The bare film that its change counts from lies on another cut of the crystal, so that change includes rearranging the film from one cut to the other.", "r²SCAN+rVV10": -2.26}, {"member": "1 × (NH3 taken up) on each face", "note": "It lies on another cut of the crystal than the one that breaks the fewest bonds, on which it ended higher or left its phase. Like films may lie on either cut, and a difference between them can be mainly due to that.", "r²SCAN+rVV10": -1.66}, {"member": "2 × (NH3 taken up) on each face", "note": "The bare film that its change counts from lies on another cut of the crystal, so that change includes rearranging the film from one cut to the other.", "r²SCAN+rVV10": -1.54}, {"member": "1 × (O replaced by 2 F) on each face", "note": "It lies on another cut of the crystal than the one that breaks the fewest bonds, on which it ended higher or left its phase. Like films may lie on either cut, and a difference between them can be mainly due to that.", "r²SCAN+rVV10": -1.56}, {"member": "2 × (O replaced by 2 F) on each face", "note": "It lies on another cut of the crystal than the one that breaks the fewest bonds, on which it ended higher or left its phase. Like films may lie on either cut, and a difference between them can be mainly due to that.", "r²SCAN+rVV10": -0.33}, {"member": "1 × (O replaced by 2 Cl) on each face", "note": "The bare film that its change counts from lies on another cut of the crystal, so that change includes rearranging the film from one cut to the other.", "r²SCAN+rVV10": 0.77}, {"member": "2 × (O replaced by NH) on each face", "note": "It lies on another cut of the crystal than the one that breaks the fewest bonds, on which it ended higher or left its phase. Like films may lie on either cut, and a difference between them can be mainly due to that.", "r²SCAN+rVV10": -0.87}, {"member": "1 × (3 O replaced by 2 N) on each face", "note": "It lies on another cut of the crystal than the one that breaks the fewest bonds, on which it ended higher or left its phase. Like films may lie on either cut, and a difference between them can be mainly due to that.", "r²SCAN+rVV10": -1.23}, {"member": "1 × (O added as a peroxide) on each face", "note": "The bare film that its change counts from lies on another cut of the crystal, so that change includes rearranging the film from one cut to the other.", "r²SCAN+rVV10": 3.09}]}, {"quantity": "the mean surface energy of its two faces, against free HF at 0 K, in J/m²", "methods_and_checks": ["Single points, in VASP unless another code is named, on r²SCAN+rVV10 structures that the learned potential PET-MAD searched, at 0 K with static nuclei. One-shot HSE06 is HSE06's energy and levels on r²SCAN+rVV10's orbitals, without self-consistency. It hasn't been checked against measurements. A search with twice the effort, from another seed, found a lower form, by over 0.02 J/m², in 3 of 34 films with an ending or moved ions that keep their phase. The largest gain was 0.09 J/m², or 8% of their mean surface energy. The records give the forms so found, but a film with no such start may have missed as much."], "members": [{"member": "2 × (HF taken up) on each face", "note": "It lies on another cut of the crystal than the one that breaks the fewest bonds, on which it ended higher or left its phase. Like films may lie on either cut, and a difference between them can be mainly due to that.", "r²SCAN+rVV10": -0.435, "r²SCAN": -0.559, "PBEsol": -0.49, "LDA": -0.606, "one-shot HSE06": -0.529}, {"member": "4 × (HF taken up) on each face", "note": "It lies on another cut of the crystal than the one that breaks the fewest bonds, on which it ended higher or left its phase. Like films may lie on either cut, and a difference between them can be mainly due to that. Some of its molecules are on no cation, and its levels depend on how those are turned, so they aren't compared.", "r²SCAN+rVV10": -1.074, "r²SCAN": -1.154, "PBEsol": -1.031, "LDA": -1.347, "one-shot HSE06": -1.036}], "agreement": {"margin": 0.02, "all methods": {"on_each_member's_sign": {"agree": 2, "disagree": 0}, "on_each_pair's_order": {"agree": 1, "disagree": 0}}, "r²SCAN against r²SCAN+rVV10": {"on_each_member's_sign": {"agree": 2, "disagree": 0}, "on_each_pair's_order": {"agree": 1, "disagree": 0}, "mean_difference": -0.102, "mean_absolute_difference_as_percent_of_the_mean_size": 13.5, "mean_absolute_difference_in_changes_between_members_as_percent_of_their_mean_size": 6.9}, "PBEsol against r²SCAN+rVV10": {"on_each_member's_sign": {"agree": 2, "disagree": 0}, "on_each_pair's_order": {"agree": 1, "disagree": 0}, "mean_difference": -0.006, "mean_absolute_difference_as_percent_of_the_mean_size": 6.5, "mean_absolute_difference_in_changes_between_members_as_percent_of_their_mean_size": 15.3}, "LDA against r²SCAN+rVV10": {"on_each_member's_sign": {"agree": 2, "disagree": 0}, "on_each_pair's_order": {"agree": 1, "disagree": 0}, "mean_difference": -0.222, "mean_absolute_difference_as_percent_of_the_mean_size": 29.4, "mean_absolute_difference_in_changes_between_members_as_percent_of_their_mean_size": 16.0}, "one-shot HSE06 against r²SCAN+rVV10": {"on_each_member's_sign": {"agree": 2, "disagree": 0}, "on_each_pair's_order": {"agree": 1, "disagree": 0}, "mean_difference": -0.028, "mean_absolute_difference_as_percent_of_the_mean_size": 8.7, "mean_absolute_difference_in_changes_between_members_as_percent_of_their_mean_size": 20.7}}}, {"quantity": "the film's energy over the compound's usual crystal, against free HF at 0 K, in meV per cation", "methods_and_checks": ["Single points, in VASP unless another code is named, on r²SCAN+rVV10 structures that the learned potential PET-MAD searched, at 0 K with static nuclei. One-shot HSE06 is HSE06's energy and levels on r²SCAN+rVV10's orbitals, without self-consistency. It hasn't been checked against measurements. A search with twice the effort, from another seed, found a lower form, by over 0.02 J/m², in 3 of 34 films with an ending or moved ions that keep their phase. The largest gain was 0.09 J/m², or 8% of their mean surface energy. The records give the forms so found, but a film with no such start may have missed as much."], "members": [{"member": "2 × (HF taken up) on each face", "note": "It lies on another cut of the crystal than the one that breaks the fewest bonds, on which it ended higher or left its phase. Like films may lie on either cut, and a difference between them can be mainly due to that.", "r²SCAN+rVV10": -84.2, "r²SCAN": -108.4, "PBEsol": -95.0, "LDA": -117.4, "one-shot HSE06": -102.5}, {"member": "4 × (HF taken up) on each face", "note": "It lies on another cut of the crystal than the one that breaks the fewest bonds, on which it ended higher or left its phase. Like films may lie on either cut, and a difference between them can be mainly due to that. Some of its molecules are on no cation, and its levels depend on how those are turned, so they aren't compared.", "r²SCAN+rVV10": -208.1, "r²SCAN": -223.6, "PBEsol": -199.8, "LDA": -261.1, "one-shot HSE06": -200.7}], "agreement": {"margin": 3.0, "all methods": {"on_each_member's_sign": {"agree": 2, "disagree": 0}, "on_each_pair's_order": {"agree": 1, "disagree": 0}}, "r²SCAN against r²SCAN+rVV10": {"on_each_member's_sign": {"agree": 2, "disagree": 0}, "on_each_pair's_order": {"agree": 1, "disagree": 0}, "mean_difference": -19.9, "mean_absolute_difference_as_percent_of_the_mean_size": 13.6, "mean_absolute_difference_in_changes_between_members_as_percent_of_their_mean_size": 7.0}, "PBEsol against r²SCAN+rVV10": {"on_each_member's_sign": {"agree": 2, "disagree": 0}, "on_each_pair's_order": {"agree": 1, "disagree": 0}, "mean_difference": -1.25, "mean_absolute_difference_as_percent_of_the_mean_size": 6.5, "mean_absolute_difference_in_changes_between_members_as_percent_of_their_mean_size": 15.4}, "LDA against r²SCAN+rVV10": {"on_each_member's_sign": {"agree": 2, "disagree": 0}, "on_each_pair's_order": {"agree": 1, "disagree": 0}, "mean_difference": -43.1, "mean_absolute_difference_as_percent_of_the_mean_size": 29.5, "mean_absolute_difference_in_changes_between_members_as_percent_of_their_mean_size": 16.0}, "one-shot HSE06 against r²SCAN+rVV10": {"on_each_member's_sign": {"agree": 2, "disagree": 0}, "on_each_pair's_order": {"agree": 1, "disagree": 0}, "mean_difference": -5.45, "mean_absolute_difference_as_percent_of_the_mean_size": 8.8, "mean_absolute_difference_in_changes_between_members_as_percent_of_their_mean_size": 20.7}}}, {"quantity": "the energy of the change from the bare film, against free HF at 0 K, in eV for each (HF taken up)", "methods_and_checks": ["Single points, in VASP unless another code is named, on r²SCAN+rVV10 structures that the learned potential PET-MAD searched, at 0 K with static nuclei. One-shot HSE06 is HSE06's energy and levels on r²SCAN+rVV10's orbitals, without self-consistency. It hasn't been checked against measurements. A search with twice the effort, from another seed, found a lower form, by over 0.02 J/m², in 3 of 34 films with an ending or moved ions that keep their phase. The largest gain was 0.09 J/m², or 8% of their mean surface energy. The records give the forms so found, but a film with no such start may have missed as much."], "members": [{"member": "2 × (HF taken up) on each face", "note": "It lies on another cut of the crystal than the one that breaks the fewest bonds, on which it ended higher or left its phase. Like films may lie on either cut, and a difference between them can be mainly due to that.", "r²SCAN+rVV10": -2.358, "r²SCAN": -2.231, "PBEsol": -2.002, "LDA": -2.388, "one-shot HSE06": -1.973}, {"member": "4 × (HF taken up) on each face", "note": "It lies on another cut of the crystal than the one that breaks the fewest bonds, on which it ended higher or left its phase. Like films may lie on either cut, and a difference between them can be mainly due to that. Some of its molecules are on no cation, and its levels depend on how those are turned, so they aren't compared.", "r²SCAN+rVV10": -1.551, "r²SCAN": -1.461, "PBEsol": -1.315, "LDA": -1.625, "one-shot HSE06": -1.281}], "agreement": {"margin": 0.03, "all methods": {"on_each_member's_sign": {"agree": 2, "disagree": 0}, "on_each_pair's_order": {"agree": 1, "disagree": 0}}, "r²SCAN against r²SCAN+rVV10": {"on_each_member's_sign": {"agree": 2, "disagree": 0}, "on_each_pair's_order": {"agree": 1, "disagree": 0}, "mean_difference": 0.109, "mean_absolute_difference_as_percent_of_the_mean_size": 5.6, "mean_absolute_difference_in_changes_between_members_as_percent_of_their_mean_size": 4.6}, "PBEsol against r²SCAN+rVV10": {"on_each_member's_sign": {"agree": 2, "disagree": 0}, "on_each_pair's_order": {"agree": 1, "disagree": 0}, "mean_difference": 0.296, "mean_absolute_difference_as_percent_of_the_mean_size": 15.1, "mean_absolute_difference_in_changes_between_members_as_percent_of_their_mean_size": 14.9}, "LDA against r²SCAN+rVV10": {"on_each_member's_sign": {"agree": 2, "disagree": 0}, "on_each_pair's_order": {"agree": 1, "disagree": 0}, "mean_difference": -0.052, "mean_absolute_difference_as_percent_of_the_mean_size": 2.7, "mean_absolute_difference_in_changes_between_members_as_percent_of_their_mean_size": 5.5}, "one-shot HSE06 against r²SCAN+rVV10": {"on_each_member's_sign": {"agree": 2, "disagree": 0}, "on_each_pair's_order": {"agree": 1, "disagree": 0}, "mean_difference": 0.328, "mean_absolute_difference_as_percent_of_the_mean_size": 16.8, "mean_absolute_difference_in_changes_between_members_as_percent_of_their_mean_size": 14.3}}}, {"quantity": "the mean surface energy of its two faces, against free NH3 at 0 K, in J/m²", "methods_and_checks": ["Single points, in VASP unless another code is named, on r²SCAN+rVV10 structures that the learned potential PET-MAD searched, at 0 K with static nuclei. One-shot HSE06 is HSE06's energy and levels on r²SCAN+rVV10's orbitals, without self-consistency. r²SCAN+rVV10's adsorption energies of water, with no vibrations, against 10 heats measured on oxides' powders: 39% off on average (our mark is 25%), and 10 are too large in size; the changes between them are 59% off (mark 50%), and 26 of 33 go the right way. This missed our marks. r²SCAN+rVV10's adsorption energies of water and ammonia, with no vibrations, against 6 from thermal desorption off single faces of TiO2 and MgO: 24% off on average (our mark is 25%), and 5 are too large in size; the changes between them are 40% off (mark 50%), and 6 of 6 go the right way. This met our marks. r²SCAN+rVV10's surface energies with water, against 7 measured on powders: 62% off on average (our mark is 25%), and 0 are too large in size; the changes between them are 92% off (mark 50%), and 13 of 17 go the right way. This missed our marks. A search with twice the effort, from another seed, found a lower form, by over 0.02 J/m², in 3 of 34 films with an ending or moved ions that keep their phase. The largest gain was 0.09 J/m², or 8% of their mean surface energy. The records give the forms so found, but a film with no such start may have missed as much."], "members": [{"member": "1 × (NH3 taken up) on each face", "note": "It lies on another cut of the crystal than the one that breaks the fewest bonds, on which it ended higher or left its phase. Like films may lie on either cut, and a difference between them can be mainly due to that.", "r²SCAN+rVV10": 0.693, "r²SCAN": 0.541, "PBEsol": 0.389, "LDA": 0.375, "one-shot HSE06": 0.438}, {"member": "2 × (NH3 taken up) on each face", "note": "The bare film that its change counts from lies on another cut of the crystal, so that change includes rearranging the film from one cut to the other.", "r²SCAN+rVV10": 0.216, "r²SCAN": 0.159, "PBEsol": 0.03, "LDA": -0.15, "one-shot HSE06": 0.153}], "agreement": {"margin": 0.02, "all methods": {"on_each_member's_sign": {"agree": 1, "disagree": 1}, "on_each_pair's_order": {"agree": 1, "disagree": 0}}, "r²SCAN against r²SCAN+rVV10": {"on_each_member's_sign": {"agree": 2, "disagree": 0}, "on_each_pair's_order": {"agree": 1, "disagree": 0}, "mean_difference": -0.104, "mean_absolute_difference_as_percent_of_the_mean_size": 23.0, "mean_absolute_difference_in_changes_between_members_as_percent_of_their_mean_size": 19.9}, "PBEsol against r²SCAN+rVV10": {"on_each_member's_sign": {"agree": 2, "disagree": 0}, "on_each_pair's_order": {"agree": 1, "disagree": 0}, "mean_difference": -0.245, "mean_absolute_difference_as_percent_of_the_mean_size": 53.9, "mean_absolute_difference_in_changes_between_members_as_percent_of_their_mean_size": 24.7}, "LDA against r²SCAN+rVV10": {"on_each_member's_sign": {"agree": 1, "disagree": 1}, "on_each_pair's_order": {"agree": 1, "disagree": 0}, "mean_difference": -0.342, "mean_absolute_difference_as_percent_of_the_mean_size": 75.2, "mean_absolute_difference_in_changes_between_members_as_percent_of_their_mean_size": 10.1}, "one-shot HSE06 against r²SCAN+rVV10": {"on_each_member's_sign": {"agree": 2, "disagree": 0}, "on_each_pair's_order": {"agree": 1, "disagree": 0}, "mean_difference": -0.159, "mean_absolute_difference_as_percent_of_the_mean_size": 35.0, "mean_absolute_difference_in_changes_between_members_as_percent_of_their_mean_size": 40.3}}}, {"quantity": "the film's energy over the compound's usual crystal, against free NH3 at 0 K, in meV per cation", "methods_and_checks": ["Single points, in VASP unless another code is named, on r²SCAN+rVV10 structures that the learned potential PET-MAD searched, at 0 K with static nuclei. One-shot HSE06 is HSE06's energy and levels on r²SCAN+rVV10's orbitals, without self-consistency. r²SCAN+rVV10's adsorption energies of water, with no vibrations, against 10 heats measured on oxides' powders: 39% off on average (our mark is 25%), and 10 are too large in size; the changes between them are 59% off (mark 50%), and 26 of 33 go the right way. This missed our marks. r²SCAN+rVV10's adsorption energies of water and ammonia, with no vibrations, against 6 from thermal desorption off single faces of TiO2 and MgO: 24% off on average (our mark is 25%), and 5 are too large in size; the changes between them are 40% off (mark 50%), and 6 of 6 go the right way. This met our marks. r²SCAN+rVV10's surface energies with water, against 7 measured on powders: 62% off on average (our mark is 25%), and 0 are too large in size; the changes between them are 92% off (mark 50%), and 13 of 17 go the right way. This missed our marks. A search with twice the effort, from another seed, found a lower form, by over 0.02 J/m², in 3 of 34 films with an ending or moved ions that keep their phase. The largest gain was 0.09 J/m², or 8% of their mean surface energy. The records give the forms so found, but a film with no such start may have missed as much."], "members": [{"member": "1 × (NH3 taken up) on each face", "note": "It lies on another cut of the crystal than the one that breaks the fewest bonds, on which it ended higher or left its phase. Like films may lie on either cut, and a difference between them can be mainly due to that.", "r²SCAN+rVV10": 134.4, "r²SCAN": 104.8, "PBEsol": 75.4, "LDA": 72.6, "one-shot HSE06": 84.8}, {"member": "2 × (NH3 taken up) on each face", "note": "The bare film that its change counts from lies on another cut of the crystal, so that change includes rearranging the film from one cut to the other.", "r²SCAN+rVV10": 41.9, "r²SCAN": 30.8, "PBEsol": 5.9, "LDA": -29.0, "one-shot HSE06": 29.7}], "agreement": {"margin": 3.0, "all methods": {"on_each_member's_sign": {"agree": 1, "disagree": 1}, "on_each_pair's_order": {"agree": 1, "disagree": 0}}, "r²SCAN against r²SCAN+rVV10": {"on_each_member's_sign": {"agree": 2, "disagree": 0}, "on_each_pair's_order": {"agree": 1, "disagree": 0}, "mean_difference": -20.4, "mean_absolute_difference_as_percent_of_the_mean_size": 23.1, "mean_absolute_difference_in_changes_between_members_as_percent_of_their_mean_size": 20.0}, "PBEsol against r²SCAN+rVV10": {"on_each_member's_sign": {"agree": 2, "disagree": 0}, "on_each_pair's_order": {"agree": 1, "disagree": 0}, "mean_difference": -47.5, "mean_absolute_difference_as_percent_of_the_mean_size": 53.9, "mean_absolute_difference_in_changes_between_members_as_percent_of_their_mean_size": 24.9}, "LDA against r²SCAN+rVV10": {"on_each_member's_sign": {"agree": 1, "disagree": 1}, "on_each_pair's_order": {"agree": 1, "disagree": 0}, "mean_difference": -66.4, "mean_absolute_difference_as_percent_of_the_mean_size": 75.3, "mean_absolute_difference_in_changes_between_members_as_percent_of_their_mean_size": 9.8}, "one-shot HSE06 against r²SCAN+rVV10": {"on_each_member's_sign": {"agree": 2, "disagree": 0}, "on_each_pair's_order": {"agree": 1, "disagree": 0}, "mean_difference": -30.9, "mean_absolute_difference_as_percent_of_the_mean_size": 35.1, "mean_absolute_difference_in_changes_between_members_as_percent_of_their_mean_size": 40.4}}}, {"quantity": "the energy of the change from the bare film, against free NH3 at 0 K, in eV for each (NH3 taken up)", "methods_and_checks": ["Single points, in VASP unless another code is named, on r²SCAN+rVV10 structures that the learned potential PET-MAD searched, at 0 K with static nuclei. One-shot HSE06 is HSE06's energy and levels on r²SCAN+rVV10's orbitals, without self-consistency. r²SCAN+rVV10's adsorption energies of water, with no vibrations, against 10 heats measured on oxides' powders: 39% off on average (our mark is 25%), and 10 are too large in size; the changes between them are 59% off (mark 50%), and 26 of 33 go the right way. This missed our marks. r²SCAN+rVV10's adsorption energies of water and ammonia, with no vibrations, against 6 from thermal desorption off single faces of TiO2 and MgO: 24% off on average (our mark is 25%), and 5 are too large in size; the changes between them are 40% off (mark 50%), and 6 of 6 go the right way. This met our marks. r²SCAN+rVV10's surface energies with water, against 7 measured on powders: 62% off on average (our mark is 25%), and 0 are too large in size; the changes between them are 92% off (mark 50%), and 13 of 17 go the right way. This missed our marks. A search with twice the effort, from another seed, found a lower form, by over 0.02 J/m², in 3 of 34 films with an ending or moved ions that keep their phase. The largest gain was 0.09 J/m², or 8% of their mean surface energy. The records give the forms so found, but a film with no such start may have missed as much."], "members": [{"member": "1 × (NH3 taken up) on each face", "note": "It lies on another cut of the crystal than the one that breaks the fewest bonds, on which it ended higher or left its phase. Like films may lie on either cut, and a difference between them can be mainly due to that.", "r²SCAN+rVV10": -2.093, "r²SCAN": -1.904, "PBEsol": -1.959, "LDA": -2.495, "one-shot HSE06": -1.699}, {"member": "2 × (NH3 taken up) on each face", "note": "The bare film that its change counts from lies on another cut of the crystal, so that change includes rearranging the film from one cut to the other.", "r²SCAN+rVV10": -1.601, "r²SCAN": -1.396, "PBEsol": -1.396, "LDA": -1.857, "one-shot HSE06": -1.18}], "agreement": {"margin": 0.03, "all methods": {"on_each_member's_sign": {"agree": 2, "disagree": 0}, "on_each_pair's_order": {"agree": 1, "disagree": 0}}, "r²SCAN against r²SCAN+rVV10": {"on_each_member's_sign": {"agree": 2, "disagree": 0}, "on_each_pair's_order": {"agree": 1, "disagree": 0}, "mean_difference": 0.197, "mean_absolute_difference_as_percent_of_the_mean_size": 10.7, "mean_absolute_difference_in_changes_between_members_as_percent_of_their_mean_size": 3.3}, "PBEsol against r²SCAN+rVV10": {"on_each_member's_sign": {"agree": 2, "disagree": 0}, "on_each_pair's_order": {"agree": 1, "disagree": 0}, "mean_difference": 0.169, "mean_absolute_difference_as_percent_of_the_mean_size": 9.2, "mean_absolute_difference_in_changes_between_members_as_percent_of_their_mean_size": 14.4}, "LDA against r²SCAN+rVV10": {"on_each_member's_sign": {"agree": 2, "disagree": 0}, "on_each_pair's_order": {"agree": 1, "disagree": 0}, "mean_difference": -0.329, "mean_absolute_difference_as_percent_of_the_mean_size": 17.8, "mean_absolute_difference_in_changes_between_members_as_percent_of_their_mean_size": 29.7}, "one-shot HSE06 against r²SCAN+rVV10": {"on_each_member's_sign": {"agree": 2, "disagree": 0}, "on_each_pair's_order": {"agree": 1, "disagree": 0}, "mean_difference": 0.407, "mean_absolute_difference_as_percent_of_the_mean_size": 22.1, "mean_absolute_difference_in_changes_between_members_as_percent_of_their_mean_size": 5.5}}}, {"quantity": "the mean surface energy of its two faces, against free HF and H2O at 0 K, in J/m²", "methods_and_checks": ["Single points, in VASP unless another code is named, on r²SCAN+rVV10 structures that the learned potential PET-MAD searched, at 0 K with static nuclei. One-shot HSE06 is HSE06's energy and levels on r²SCAN+rVV10's orbitals, without self-consistency. It hasn't been checked against measurements. A search with twice the effort, from another seed, found a lower form, by over 0.02 J/m², in 3 of 34 films with an ending or moved ions that keep their phase. The largest gain was 0.09 J/m², or 8% of their mean surface energy. The records give the forms so found, but a film with no such start may have missed as much."], "members": [{"member": "1 × (O replaced by 2 F) on each face", "note": "It lies on another cut of the crystal than the one that breaks the fewest bonds, on which it ended higher or left its phase. Like films may lie on either cut, and a difference between them can be mainly due to that.", "r²SCAN+rVV10": 0.696, "r²SCAN": 0.5, "PBEsol": 0.494, "LDA": 0.554, "one-shot HSE06": 0.417}, {"member": "2 × (O replaced by 2 F) on each face", "note": "It lies on another cut of the crystal than the one that breaks the fewest bonds, on which it ended higher or left its phase. Like films may lie on either cut, and a difference between them can be mainly due to that.", "r²SCAN+rVV10": -0.44, "r²SCAN": -0.601, "PBEsol": -0.453, "LDA": -0.512, "one-shot HSE06": -0.563}], "agreement": {"margin": 0.02, "all methods": {"on_each_member's_sign": {"agree": 2, "disagree": 0}, "on_each_pair's_order": {"agree": 1, "disagree": 0}}, "r²SCAN against r²SCAN+rVV10": {"on_each_member's_sign": {"agree": 2, "disagree": 0}, "on_each_pair's_order": {"agree": 1, "disagree": 0}, "mean_difference": -0.178, "mean_absolute_difference_as_percent_of_the_mean_size": 31.4, "mean_absolute_difference_in_changes_between_members_as_percent_of_their_mean_size": 3.1}, "PBEsol against r²SCAN+rVV10": {"on_each_member's_sign": {"agree": 2, "disagree": 0}, "on_each_pair's_order": {"agree": 1, "disagree": 0}, "mean_difference": -0.107, "mean_absolute_difference_as_percent_of_the_mean_size": 18.9, "mean_absolute_difference_in_changes_between_members_as_percent_of_their_mean_size": 16.6}, "LDA against r²SCAN+rVV10": {"on_each_member's_sign": {"agree": 2, "disagree": 0}, "on_each_pair's_order": {"agree": 1, "disagree": 0}, "mean_difference": -0.107, "mean_absolute_difference_as_percent_of_the_mean_size": 18.8, "mean_absolute_difference_in_changes_between_members_as_percent_of_their_mean_size": 6.2}, "one-shot HSE06 against r²SCAN+rVV10": {"on_each_member's_sign": {"agree": 2, "disagree": 0}, "on_each_pair's_order": {"agree": 1, "disagree": 0}, "mean_difference": -0.201, "mean_absolute_difference_as_percent_of_the_mean_size": 35.4, "mean_absolute_difference_in_changes_between_members_as_percent_of_their_mean_size": 13.7}}}, {"quantity": "the film's energy over the compound's usual crystal, against free HF and H2O at 0 K, in meV per cation", "methods_and_checks": ["Single points, in VASP unless another code is named, on r²SCAN+rVV10 structures that the learned potential PET-MAD searched, at 0 K with static nuclei. One-shot HSE06 is HSE06's energy and levels on r²SCAN+rVV10's orbitals, without self-consistency. It hasn't been checked against measurements. A search with twice the effort, from another seed, found a lower form, by over 0.02 J/m², in 3 of 34 films with an ending or moved ions that keep their phase. The largest gain was 0.09 J/m², or 8% of their mean surface energy. The records give the forms so found, but a film with no such start may have missed as much."], "members": [{"member": "1 × (O replaced by 2 F) on each face", "note": "It lies on another cut of the crystal than the one that breaks the fewest bonds, on which it ended higher or left its phase. Like films may lie on either cut, and a difference between them can be mainly due to that.", "r²SCAN+rVV10": 134.8, "r²SCAN": 96.9, "PBEsol": 95.7, "LDA": 107.3, "one-shot HSE06": 80.7}, {"member": "2 × (O replaced by 2 F) on each face", "note": "It lies on another cut of the crystal than the one that breaks the fewest bonds, on which it ended higher or left its phase. Like films may lie on either cut, and a difference between them can be mainly due to that.", "r²SCAN+rVV10": -85.3, "r²SCAN": -116.4, "PBEsol": -87.7, "LDA": -99.3, "one-shot HSE06": -109.1}], "agreement": {"margin": 3.0, "all methods": {"on_each_member's_sign": {"agree": 2, "disagree": 0}, "on_each_pair's_order": {"agree": 1, "disagree": 0}}, "r²SCAN against r²SCAN+rVV10": {"on_each_member's_sign": {"agree": 2, "disagree": 0}, "on_each_pair's_order": {"agree": 1, "disagree": 0}, "mean_difference": -34.5, "mean_absolute_difference_as_percent_of_the_mean_size": 31.3, "mean_absolute_difference_in_changes_between_members_as_percent_of_their_mean_size": 3.1}, "PBEsol against r²SCAN+rVV10": {"on_each_member's_sign": {"agree": 2, "disagree": 0}, "on_each_pair's_order": {"agree": 1, "disagree": 0}, "mean_difference": -20.8, "mean_absolute_difference_as_percent_of_the_mean_size": 18.9, "mean_absolute_difference_in_changes_between_members_as_percent_of_their_mean_size": 16.7}, "LDA against r²SCAN+rVV10": {"on_each_member's_sign": {"agree": 2, "disagree": 0}, "on_each_pair's_order": {"agree": 1, "disagree": 0}, "mean_difference": -20.8, "mean_absolute_difference_as_percent_of_the_mean_size": 18.9, "mean_absolute_difference_in_changes_between_members_as_percent_of_their_mean_size": 6.1}, "one-shot HSE06 against r²SCAN+rVV10": {"on_each_member's_sign": {"agree": 2, "disagree": 0}, "on_each_pair's_order": {"agree": 1, "disagree": 0}, "mean_difference": -39.0, "mean_absolute_difference_as_percent_of_the_mean_size": 35.4, "mean_absolute_difference_in_changes_between_members_as_percent_of_their_mean_size": 13.8}}}, {"quantity": "the energy of the change from the bare film, against free HF and H2O at 0 K, in eV for each (O replaced by 2 F)", "methods_and_checks": ["Single points, in VASP unless another code is named, on r²SCAN+rVV10 structures that the learned potential PET-MAD searched, at 0 K with static nuclei. One-shot HSE06 is HSE06's energy and levels on r²SCAN+rVV10's orbitals, without self-consistency. It hasn't been checked against measurements. A search with twice the effort, from another seed, found a lower form, by over 0.02 J/m², in 3 of 34 films with an ending or moved ions that keep their phase. The largest gain was 0.09 J/m², or 8% of their mean surface energy. The records give the forms so found, but a film with no such start may have missed as much."], "members": [{"member": "1 × (O replaced by 2 F) on each face", "note": "It lies on another cut of the crystal than the one that breaks the fewest bonds, on which it ended higher or left its phase. Like films may lie on either cut, and a difference between them can be mainly due to that.", "r²SCAN+rVV10": -2.087, "r²SCAN": -1.999, "PBEsol": -1.714, "LDA": -2.078, "one-shot HSE06": -1.748}, {"member": "2 × (O replaced by 2 F) on each face", "note": "It lies on another cut of the crystal than the one that breaks the fewest bonds, on which it ended higher or left its phase. Like films may lie on either cut, and a difference between them can be mainly due to that.", "r²SCAN+rVV10": -2.364, "r²SCAN": -2.279, "PBEsol": -1.958, "LDA": -2.279, "one-shot HSE06": -2.013}], "agreement": {"margin": 0.03, "all methods": {"on_each_member's_sign": {"agree": 2, "disagree": 0}, "on_each_pair's_order": {"agree": 1, "disagree": 0}}, "r²SCAN against r²SCAN+rVV10": {"on_each_member's_sign": {"agree": 2, "disagree": 0}, "on_each_pair's_order": {"agree": 1, "disagree": 0}, "mean_difference": 0.0865, "mean_absolute_difference_as_percent_of_the_mean_size": 3.9, "mean_absolute_difference_in_changes_between_members_as_percent_of_their_mean_size": 1.1}, "PBEsol against r²SCAN+rVV10": {"on_each_member's_sign": {"agree": 2, "disagree": 0}, "on_each_pair's_order": {"agree": 1, "disagree": 0}, "mean_difference": 0.39, "mean_absolute_difference_as_percent_of_the_mean_size": 17.5, "mean_absolute_difference_in_changes_between_members_as_percent_of_their_mean_size": 11.9}, "LDA against r²SCAN+rVV10": {"on_each_member's_sign": {"agree": 2, "disagree": 0}, "on_each_pair's_order": {"agree": 1, "disagree": 0}, "mean_difference": 0.047, "mean_absolute_difference_as_percent_of_the_mean_size": 2.1, "mean_absolute_difference_in_changes_between_members_as_percent_of_their_mean_size": 27.4}, "one-shot HSE06 against r²SCAN+rVV10": {"on_each_member's_sign": {"agree": 2, "disagree": 0}, "on_each_pair's_order": {"agree": 1, "disagree": 0}, "mean_difference": 0.345, "mean_absolute_difference_as_percent_of_the_mean_size": 15.5, "mean_absolute_difference_in_changes_between_members_as_percent_of_their_mean_size": 4.3}}}, {"quantity": "the mean surface energy of its two faces, against free NH3 and H2O at 0 K, in J/m²", "methods_and_checks": ["Single points, in VASP unless another code is named, on r²SCAN+rVV10 structures that the learned potential PET-MAD searched, at 0 K with static nuclei. One-shot HSE06 is HSE06's energy and levels on r²SCAN+rVV10's orbitals, without self-consistency. It hasn't been checked against measurements. A search with twice the effort, from another seed, found a lower form, by over 0.02 J/m², in 3 of 34 films with an ending or moved ions that keep their phase. The largest gain was 0.09 J/m², or 8% of their mean surface energy. The records give the forms so found, but a film with no such start may have missed as much."], "members": [{"member": "2 × (O replaced by NH) on each face", "note": "It lies on another cut of the crystal than the one that breaks the fewest bonds, on which it ended higher or left its phase. Like films may lie on either cut, and a difference between them can be mainly due to that.", "r²SCAN+rVV10": 1.685, "r²SCAN": 1.486, "PBEsol": 1.241, "LDA": 1.41, "one-shot HSE06": 1.247}, {"member": "1 × (3 O replaced by 2 N) on each face", "note": "It lies on another cut of the crystal than the one that breaks the fewest bonds, on which it ended higher or left its phase. Like films may lie on either cut, and a difference between them can be mainly due to that.", "r²SCAN+rVV10": 3.045, "r²SCAN": 2.801, "PBEsol": 2.407, "LDA": 2.764, "one-shot HSE06": 2.468}], "agreement": {"margin": 0.02, "all methods": {"on_each_member's_sign": {"agree": 2, "disagree": 0}, "on_each_pair's_order": {"agree": 1, "disagree": 0}}, "r²SCAN against r²SCAN+rVV10": {"on_each_member's_sign": {"agree": 2, "disagree": 0}, "on_each_pair's_order": {"agree": 1, "disagree": 0}, "mean_difference": -0.221, "mean_absolute_difference_as_percent_of_the_mean_size": 9.4, "mean_absolute_difference_in_changes_between_members_as_percent_of_their_mean_size": 3.3}, "PBEsol against r²SCAN+rVV10": {"on_each_member's_sign": {"agree": 2, "disagree": 0}, "on_each_pair's_order": {"agree": 1, "disagree": 0}, "mean_difference": -0.541, "mean_absolute_difference_as_percent_of_the_mean_size": 22.9, "mean_absolute_difference_in_changes_between_members_as_percent_of_their_mean_size": 14.3}, "LDA against r²SCAN+rVV10": {"on_each_member's_sign": {"agree": 2, "disagree": 0}, "on_each_pair's_order": {"agree": 1, "disagree": 0}, "mean_difference": -0.278, "mean_absolute_difference_as_percent_of_the_mean_size": 11.8, "mean_absolute_difference_in_changes_between_members_as_percent_of_their_mean_size": 0.4}, "one-shot HSE06 against r²SCAN+rVV10": {"on_each_member's_sign": {"agree": 2, "disagree": 0}, "on_each_pair's_order": {"agree": 1, "disagree": 0}, "mean_difference": -0.507, "mean_absolute_difference_as_percent_of_the_mean_size": 21.5, "mean_absolute_difference_in_changes_between_members_as_percent_of_their_mean_size": 10.2}}}, {"quantity": "the film's energy over the compound's usual crystal, against free NH3 and H2O at 0 K, in meV per cation", "methods_and_checks": ["Single points, in VASP unless another code is named, on r²SCAN+rVV10 structures that the learned potential PET-MAD searched, at 0 K with static nuclei. One-shot HSE06 is HSE06's energy and levels on r²SCAN+rVV10's orbitals, without self-consistency. It hasn't been checked against measurements. A search with twice the effort, from another seed, found a lower form, by over 0.02 J/m², in 3 of 34 films with an ending or moved ions that keep their phase. The largest gain was 0.09 J/m², or 8% of their mean surface energy. The records give the forms so found, but a film with no such start may have missed as much."], "members": [{"member": "2 × (O replaced by NH) on each face", "note": "It lies on another cut of the crystal than the one that breaks the fewest bonds, on which it ended higher or left its phase. Like films may lie on either cut, and a difference between them can be mainly due to that.", "r²SCAN+rVV10": 326.5, "r²SCAN": 287.9, "PBEsol": 240.4, "LDA": 273.2, "one-shot HSE06": 241.7}, {"member": "1 × (3 O replaced by 2 N) on each face", "note": "It lies on another cut of the crystal than the one that breaks the fewest bonds, on which it ended higher or left its phase. Like films may lie on either cut, and a difference between them can be mainly due to that.", "r²SCAN+rVV10": 590.1, "r²SCAN": 542.7, "PBEsol": 466.4, "LDA": 535.6, "one-shot HSE06": 478.3}], "agreement": {"margin": 3.0, "all methods": {"on_each_member's_sign": {"agree": 2, "disagree": 0}, "on_each_pair's_order": {"agree": 1, "disagree": 0}}, "r²SCAN against r²SCAN+rVV10": {"on_each_member's_sign": {"agree": 2, "disagree": 0}, "on_each_pair's_order": {"agree": 1, "disagree": 0}, "mean_difference": -43.0, "mean_absolute_difference_as_percent_of_the_mean_size": 9.4, "mean_absolute_difference_in_changes_between_members_as_percent_of_their_mean_size": 3.3}, "PBEsol against r²SCAN+rVV10": {"on_each_member's_sign": {"agree": 2, "disagree": 0}, "on_each_pair's_order": {"agree": 1, "disagree": 0}, "mean_difference": -105.0, "mean_absolute_difference_as_percent_of_the_mean_size": 22.9, "mean_absolute_difference_in_changes_between_members_as_percent_of_their_mean_size": 14.3}, "LDA against r²SCAN+rVV10": {"on_each_member's_sign": {"agree": 2, "disagree": 0}, "on_each_pair's_order": {"agree": 1, "disagree": 0}, "mean_difference": -53.9, "mean_absolute_difference_as_percent_of_the_mean_size": 11.8, "mean_absolute_difference_in_changes_between_members_as_percent_of_their_mean_size": 0.5}, "one-shot HSE06 against r²SCAN+rVV10": {"on_each_member's_sign": {"agree": 2, "disagree": 0}, "on_each_pair's_order": {"agree": 1, "disagree": 0}, "mean_difference": -98.3, "mean_absolute_difference_as_percent_of_the_mean_size": 21.4, "mean_absolute_difference_in_changes_between_members_as_percent_of_their_mean_size": 10.2}}}]}